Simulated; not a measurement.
{"material": "amorphous Ta₄₄Si₃₁Hf₂₅ oxide", "nominal_atomic_percent": {"Hf": 7.76, "O": 68.94, "Si": 9.63, "Ta": 13.66}, "how_its_cells_were_made": "The learned potential PET-MAD-S 1.6 cooled 6 melts of about 102 atoms (starting temperature 4200 to 4500 K) at 92 to 99 K/ps, with its pressure corrected to DFT's, to 45% of their starting temperature, and then to 300 K in a few ps. VASP, in r²SCAN+rVV10 without spin, then relaxed each glass's atoms and volume at 0 K. Springs kept the hot anions from pairing. So fast a quench leaves more disorder than a real glass has, and the composition may really crystallise or unmix.", "cell": "Number 3 of 6. One cell's values scatter about the glass's.", "atoms_in_the_cell": {"Hf": 8, "O": 71, "Si": 10, "Ta": 14}, "structure": {"method": "A learned potential's quench, last relaxed in r²SCAN+rVV10 by our DFT code.", "cubic_cell_side_angstrom": 11.186, "positions_angstrom": {"Hf": [[4.49, 4.55, 5.07], [9.16, 7.64, 1.34], [0.7, 3.5, 8.92], [0.93, 5.99, 10.95], [6.81, 5.8, 3.16], [4.86, 2.75, 8.74], [3.22, 5.48, 8.0], [8.15, 2.02, 4.23]], "O": [[0.87, 10.82, 3.53], [2.68, 4.78, 6.08], [0.75, 3.95, 11.1], [4.53, 8.18, 0.16], [7.35, 0.07, 1.55], [1.43, 5.51, 9.08], [7.62, 7.66, 3.15], [1.51, 7.13, 4.41], [5.36, 3.98, 3.18], [9.6, 3.45, 1.12], [2.5, 6.03, 0.97], [9.76, 0.69, 0.61], [8.82, 2.02, 9.97], [10.66, 5.4, 4.45], [9.35, 9.54, 2.31], [2.84, 3.36, 8.33], [0.37, 1.78, 9.89], [8.75, 4.97, 6.23], [6.86, 5.88, 8.04], [2.99, 11.06, 1.83], [10.11, 5.96, 0.16], [7.56, 0.97, 5.91], [0.72, 1.55, 1.84], [3.86, 2.65, 5.44], [7.95, 4.45, 10.53], [4.93, 4.44, 7.27], [10.89, 8.51, 8.54], [9.87, 8.58, 10.95], [0.49, 3.61, 6.95], [8.18, 5.73, 1.6], [5.07, 1.76, 1.5], [4.33, 5.6, 9.75], [0.29, 10.24, 6.69], [1.49, 7.91, 10.63], [3.84, 8.42, 5.1], [6.25, 5.66, 5.2], [5.38, 9.65, 2.74], [1.81, 1.19, 7.24], [1.26, 10.53, 9.13], [3.66, 7.34, 7.52], [5.6, 6.28, 1.66], [3.06, 2.69, 2.72], [7.52, 10.42, 9.99], [3.03, 8.26, 2.61], [5.74, 10.5, 6.08], [5.0, 10.69, 0.14], [8.8, 7.5, 7.4], [7.26, 8.65, 0.87], [8.22, 4.25, 3.77], [6.28, 8.17, 6.9], [4.34, 4.09, 0.77], [6.32, 1.68, 10.48], [7.23, 3.3, 8.29], [6.34, 3.1, 5.62], [7.11, 7.84, 9.48], [5.08, 1.45, 7.44], [3.68, 0.42, 4.48], [9.93, 4.02, 8.91], [1.34, 2.11, 4.63], [10.44, 7.95, 5.26], [3.86, 1.74, 10.19], [0.48, 10.2, 0.78], [8.57, 10.03, 6.93], [10.68, 7.25, 2.62], [9.73, 2.85, 5.13], [5.05, 9.44, 8.8], [7.68, 9.99, 4.45], [6.21, 1.34, 3.82], [2.96, 10.07, 7.16], [9.4, 0.9, 3.22], [3.87, 6.08, 3.92]], "Si": [[4.47, 3.15, 2.08], [4.92, 1.14, 0.03], [9.48, 4.41, 4.88], [7.29, 7.41, 7.91], [7.41, 10.54, 5.94], [1.56, 10.8, 7.56], [8.97, 4.82, 0.54], [11.12, 6.96, 4.15], [3.05, 7.45, 4.05], [8.49, 3.47, 9.33]], "Ta": [[10.09, 8.86, 6.9], [10.99, 2.28, 0.4], [2.31, 0.99, 3.35], [6.99, 4.56, 6.73], [4.26, 5.96, 0.41], [1.98, 2.8, 6.23], [7.92, 0.67, 11.03], [4.44, 8.91, 6.86], [0.33, 9.28, 10.28], [6.03, 9.11, 10.3], [3.96, 9.5, 1.59], [10.66, 10.96, 2.28], [7.31, 9.59, 2.63], [5.29, 1.26, 5.43]]}}, "density": {"method": "The volume that VASP's r²SCAN+rVV10 gave after the learned potential's quench.", "known_error": "It was 4% from the measured density (root mean square) in 45 oxide glasses and dense films.", "g_per_cm3": 6.38}, "thermal_conductivity": {"method": "Calculated by the harmonic theory of Allen and Feldman, in r²SCAN+rVV10 without spin, by our plane-wave PAW DFT code. That relaxed the cell's atoms again at its volume, to 0.003 eV/Å, and found its force constants by perturbation theory, at 500 eV and Γ. They were interpolated to 4×4×4 wavevectors, with the long-ranged forces of the Born charges. A mode's diffusivity sums its couplings to the others by the heat flux, and we gave that sum's delta function a Gaussian's standard deviation of 1.2 meV, which is four spacings of the lower half of the modes. The modes have Bose–Einstein statistics, and the structure is frozen at every temperature. Anharmonicity, the long free paths of sound waves, any electrons' heat and a film's interfaces are left out.", "known_error": "It usually reads low, and it failed its check on films. For about 55 bulk oxide glasses at room temperature, it gave a median 0.8 of the measured value, and 0.65 to 1.1 for eight in ten. About a quarter of those were measured as diffusivities, which we multiplied by our own heat capacities. For 19 oxide and nitride films the median was 0.8 too, but that range was 0.5 to 1.6, and it predicted the changes between one laboratory's films no better than assuming none. In–Zn and In–Ga–Zn oxides read 0.45 to 0.75, and no oxide of Hf or Zr could be checked. Other temperatures are nearly unchecked, and the cold values can be much lower still, as Si₃N₄'s was at 100 K.", "at_300_k_w_per_m_k": 0.625, "along_x_y_and_z_at_300_k_w_per_m_k": [0.61, 0.654, 0.612], "by_temperature_w_per_m_k": {"100 K": 0.33, "150 K": 0.44, "200 K": 0.52, "250 K": 0.58, "300 K": 0.625, "400 K": 0.688, "500 K": 0.726, "600 K": 0.751}}, "dielectric_response": {"method": "Perturbation theory in r²SCAN+rVV10 by our DFT code, on a shifted 2×2×2 mesh, with the ions' part from the harmonic modes at Γ. One soft mode can dominate that part in a cell.", "known_error": "These weren't themselves checked against measurements. In 356 oxide cells both constants were a median 2% above those of a method in VASP, whose static constant erred by about 25% against measured oxides. That one was 1.6 to 1.8 times too high for five of nine films with much La or Zr, and only 0.4 to 0.6 of the four highest measured constants, those of Nb₂O₅, SrTa₂O₆, LaLuO₃ and a bismuth borate.", "electronic_dielectric_constant": 3.62, "static_dielectric_constant": 14.3, "mean_born_charges_e": {"Hf": 4.86, "O": -2.24, "Si": 3.78, "Ta": 5.87}}, "run_times": ["r²SCAN+rVV10 relaxation, perturbation theory with a field and Allen–Feldman sums in our DFT code (103 atoms): 673 s on 16 vCPUs (AMD EPYC)."]}